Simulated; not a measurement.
{"formula": "CeMg3", "space_group": "Fm-3m", "property": "Bader charges", "method": {"name": "r²SCAN, with Bader's analysis of the density", "program": "our DFT code", "known_error": "In our tests on over 100 crystals, our DFT code's and VASP's mean charges of an element differed by 0.01 e in the median, and by about 0.3 e at most, in perchlorates, where our DFT code's match a calculation with all the electrons."}, "notes": ["Sites are numbered by element in the order of the structure's list, and are given only where an element's atoms differ by 0.05 e or more.", "A Bader charge is not an oxidation state: in a salt it's usually smaller, and in an alloy it also counts how the atoms share the space.", "Our own script averages the atoms' charges, and gives any maximum of the density on a bond between two like atoms of a non-metal or metalloid to those atoms.", "Electrons between the atoms, as in an electride, count as an atom's unless the density has a maximum there.", "The remaining notes are on the crystal's structure and ground state.", "r²SCAN leaves the 4f electron of trivalent Ce at the Fermi level, which can make an insulator a metal. A partly filled 4f shell has several states in r²SCAN, and a calculation can end in one that is up to 0.1 eV per atom above the lowest.", "r²SCAN can give a metal moments that are too large, or that the real one lacks, and can choose the wrong order."], "caution": "The crystal's structure or ground state is in some doubt; see the notes after the results.", "values": {"mean_charges_e": {"Ce": 0.46, "Mg": -0.15}, "charges_of_unlike_sites_e": {"Mg1": 0.99, "Mg2": -0.72}, "mean_basin_volumes_Å3": {"Ce": 31.2, "Mg": 23.7}}, "structure": {"cell": {"a": 7.428}, "sites": [["Ce", "4a", 0, 0, 0], ["Mg", "4b", 0.5, 0.5, 0.5], ["Mg", "8c", 0.25, 0.25, 0.25]], "relaxed_in": "r²SCAN", "starting_structure": "a measured one from the Crystallography Open Database"}, "ground_state": {"method": "r²SCAN", "program": "our DFT code", "energy_above_hull_meV_per_atom": 0, "magnetic_order": "antiferromagnetic", "kind_of_order_is_decided_in_this_method": false}, "notes_on_the_results": {"notes": ["The remaining notes are on the crystal's structure and ground state.", "Learned potentials relaxed some other structures of this formula and put them higher, and DFT didn't calculate them, so one may still be lower.", "The magnetic order is undecided, since the states that were compared may fill their orbitals differently."]}, "run_times": {"this_property": ["Our DFT code, r²SCAN single point with Bader charges (8 atoms, 490 k-points, spin-polarised): 73 s on 4 vCPUs (AMD EPYC)."]}}